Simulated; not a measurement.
{"formula": "ScB12", "space_group": "Fm-3m", "property": "barrier to an atom's migration", "of": {"atom": "B", "mechanism": "vacancy", "path": "the easiest"}, "method": {"name": "a search for hops in the learned potential PET-MAD, which gave no path to be calculated in r²SCAN", "program": "UPET 0.3.1 and ASE 3.30", "known_error": "For vacancies in eight pure metals in our tests, plain r²SCAN missed measured barriers by 0.12 eV on average."}, "notes": ["Within one search, any second potential only recalculates the energies, with no atom moved, and its figures aren't given here."], "values": {"barrier_eV": null}, "structure": {"cell": {"a": 7.4}, "sites": [["Sc", "4a", 0, 0, 0], ["B", "48i", 0.5, 0.1693, 0.1693]], "relaxed_in": "r²SCAN", "starting_structure": "a measured one from the Crystallography Open Database"}, "ground_state": {"method": "r²SCAN", "program": "dft", "energy_above_hull_meV_per_atom": 0, "magnetic_order": "none"}, "notes_on_the_results": {"notes": ["No barrier is given, since the perfect crystal is unstable in the learned potential PET-MAD: relaxed from small random shifts, its atoms end up to 0.2 Å from their sites, and its energy falls by 13 meV per atom, which is too far for the search to follow hops between those sites. That rests on structures that the potential relaxed and DFT didn't."]}, "run_times": {"this_property": ["The learned potential PET-MAD, relaxations and nudged elastic bands for a vacancy's hops, unfinished (103 atoms): 30 s on 16 vCPUs (Intel Xeon)."]}}